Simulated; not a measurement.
{"material": "amorphous Sb₁₂Te₇₈S₁₀", "family": "selector and phase-change alloys", "design": {"base": "Te", "second": "S", "second_percent": 10, "third": "Sb", "third_percent": 12, "fourth": null, "fourth_percent": 0}, "nominal_atomic_percent": {"S": 10.0, "Sb": 12.0, "Te": 78.0}, "method": "One cell of this glass, which learned potentials quenched from the melt and DFT then relaxed. One cell's values scatter about the glass's. The melts were cooled under a load, which was chosen to bring six trial glasses near their measured densities. So fast a quench leaves more disorder than a real glass has, and the composition may really crystallise or unmix. VASP then calculated the cells in r²SCAN+rVV10 at one k-point, without spin. A cell counts as relaxed if no force is over 0.15 eV/Å. A learned potential proposes how the ions follow a strain or a field, and directions in which it slides are pinned. That can leave one cell's modulus a fifth too high. The moduli are Voigt's averages, an upper bound. Neighbours are counted within 0.4 Å of the sum of their covalent radii but not across four-membered rings, and their means are over the atoms. The mean bond length averages each kind of bond's median. The formation energy is from the elements' crystals and molecules, whose runs had their own cutoff and k-meshes, with no correction. The electrons' responses are plain r²SCAN's. The spectrum is of independent electrons on a finer mesh, with the empty bands raised by HSE06's shift. Tauc's line is fitted where α is 100,000 to 400,000 per cm. The index is at 1550 nm, from that spectrum alone. The index leaves out the defects' absorption, below the Tauc gap or under 0.25 eV in r²SCAN. A nearly gapless cell's index can be a fifth from the others'.", "check_against_measurements": {"summary": "Against measurements on chalcogenide films and glasses, this method's mean error, and its root-mean-square error in a change, were: density 3% low and 4% (32 cases, and 1 with no value); Young's modulus 14% low and 20% (32 cases); index 7% high and 11% (18 cases); dielectric constant κ 4% high and 24% (8 cases, and 2 with no value); Tauc gap 22% low and 29% (27 cases). Over amorphous materials of all sorts, they were 1% high and 2% for 50 bond lengths, and 1% high and 13% for 53 coordination numbers. Between like materials the Tauc gap did no better than predicting no change. There were too few cases to judge dielectric constant κ. No formation energy or thermal conductivity was compared.", "properties": {"density": {"bar": "met", "least_change_taken_as_resolved": "10%"}, "Young's modulus": {"bar": "missed, with an error in a change of 20%, against a bar of 13% and 44% for predicting no change", "least_change_taken_as_resolved": "22%"}, "refractive index": {"bar": "missed, with an error in a change of 11%, against a bar of 3.5% and 22% for predicting no change", "least_change_taken_as_resolved": "13%"}, "mean bond length": {"bar": "missed, with an error in a change of 2.7% among films, against a bar of 2% and 22% for predicting no change", "least_change_taken_as_resolved": "4%"}, "mean coordination number": {"bar": "missed, with an error in a change of 13% (15% among films), against a bar of 10% and 69% for predicting no change", "least_change_taken_as_resolved": "17%"}}, "failed": {"Tauc gap, between like materials": "an error in a change of 29%, against a bar of 9% and 24% for predicting no change"}}, "atoms_in_the_cell": {"S": 10, "Sb": 12, "Te": 78}, "density_g_per_cm3": 5.642, "youngs_modulus_gpa": 17.908, "mean_coordination": 2.34, "mean_bond_length_angstrom": 2.813, "formation_energy_ev_per_atom": 0.061, "bulk_modulus_gpa": 16.963, "shear_modulus_gpa": 6.762, "failures": [], "structure_from_the_learned_potential": {"cubic_cell_side_angstrom": 14.939, "positions_angstrom": {"S": [[1.5, 8.049, 8.42], [13.461, 10.237, 8.7], [6.17, 13.788, 0.867], [3.833, 1.444, 14.73], [1.301, 14.88, 1.386], [0.327, 13.406, 8.083], [4.831, 3.904, 5.549], [11.856, 13.517, 8.885], [13.839, 7.671, 6.146], [1.696, 5.208, 6.005]], "Sb": [[6.515, 2.584, 6.654], [13.863, 12.444, 9.852], [0.986, 9.571, 6.526], [6.141, 0.697, 14.167], [14.937, 5.992, 7.642], [2.219, 13.401, 14.576], [3.437, 4.464, 7.565], [4.965, 9.723, 6.212], [14.484, 8.926, 10.486], [13.259, 14.548, 7.126], [14.055, 9.708, 1.249], [13.924, 14.089, 1.502]], "Te": [[5.728, 2.972, 9.562], [9.806, 3.762, 4.035], [7.468, 8.559, 12.981], [13.358, 1.527, 3.257], [10.346, 8.69, 5.782], [3.2, 2.448, 12.588], [12.916, 11.907, 5.451], [10.112, 8.831, 0.837], [6.8, 0.762, 3.998], [2.78, 6.376, 11.276], [12.202, 5.213, 1.333], [5.608, 11.693, 14.62], [12.458, 6.729, 9.938], [2.644, 11.277, 1.703], [6.268, 5.551, 10.943], [2.394, 1.625, 7.851], [12.519, 10.018, 12.54], [1.561, 4.246, 10.101], [6.992, 13.262, 5.483], [8.756, 2.225, 12.048], [4.774, 7.377, 8.084], [3.522, 5.391, 14.213], [0.758, 3.024, 3.157], [0.188, 11.606, 3.228], [13.231, 3.752, 6.309], [12.692, 1.418, 14.85], [12.343, 7.486, 14.436], [8.057, 14.313, 8.413], [7.376, 6.55, 7.621], [8.909, 8.526, 9.359], [1.663, 11.134, 11.523], [6.369, 5.926, 2.165], [5.436, 13.999, 11.818], [0.228, 2.375, 13.681], [3.147, 13.63, 4.858], [10.322, 10.668, 10.999], [13.157, 6.472, 3.964], [3.765, 4.985, 2.078], [9.701, 3.201, 8.167], [10.312, 12.718, 0.927], [9.254, 5.723, 10.853], [9.429, 14.818, 14.197], [5.216, 11.885, 3.877], [2.761, 14.753, 11.462], [0.379, 4.42, 0.742], [14.602, 0.504, 11.131], [2.236, 8.905, 0.341], [6.412, 5.164, 13.771], [0.386, 7.504, 2.539], [3.134, 11.38, 7.578], [11.699, 10.075, 2.821], [9.77, 6.17, 2.529], [4.742, 9.047, 12.993], [10.138, 1.002, 6.516], [8.628, 10.621, 7.554], [0.967, 0.973, 5.576], [8.202, 11.225, 13.094], [10.952, 5.331, 6.746], [13.629, 5.043, 11.79], [7.897, 7.946, 4.901], [5.636, 8.713, 1.708], [12.134, 0.041, 12.437], [4.981, 0.469, 7.866], [6.685, 11.962, 9.21], [7.9, 9.928, 2.668], [10.254, 12.666, 5.14], [0.336, 6.876, 13.062], [3.966, 10.121, 10.376], [13.74, 2.215, 8.749], [11.189, 2.207, 10.506], [4.081, 0.801, 3.337], [10.36, 14.532, 3.079], [9.396, 2.535, 1.494], [9.593, 4.853, 13.439], [8.595, 14.374, 11.258], [6.672, 2.798, 1.629], [2.932, 8.587, 4.654], [14.614, 12.514, 13.918]]}}, "structure_relaxed_by_dft": {"cubic_cell_side_angstrom": 15.115, "positions_angstrom": {"S": [[1.548, 8.309, 8.469], [13.794, 10.508, 8.606], [6.502, 13.849, 0.775], [3.847, 1.304, 14.925], [1.352, 14.993, 1.419], [0.437, 13.698, 8.269], [4.457, 4.054, 5.904], [12.073, 13.785, 8.823], [14.137, 8.071, 5.977], [1.362, 5.266, 6.221]], "Sb": [[6.365, 3.031, 7.08], [13.987, 12.691, 9.89], [0.944, 9.764, 6.531], [6.166, 0.572, 14.318], [14.791, 6.351, 7.66], [2.274, 13.545, 14.779], [3.134, 4.707, 7.839], [5.005, 9.873, 6.208], [14.92, 9.105, 10.254], [13.652, 14.923, 7.223], [14.466, 9.711, 1.033], [14.235, 13.881, 1.658]], "Te": [[5.534, 3.197, 9.868], [9.94, 3.63, 4.116], [7.323, 9.144, 11.904], [13.582, 2.128, 3.212], [10.668, 8.288, 6.013], [3.14, 2.438, 12.912], [13.551, 12.563, 5.305], [10.202, 8.908, 1.147], [6.554, 0.946, 4.24], [2.458, 6.58, 11.734], [12.201, 5.41, 1.267], [5.711, 11.667, 14.812], [12.324, 6.993, 10.072], [3.09, 11.368, 1.49], [6.073, 5.751, 11.268], [2.251, 1.792, 8.149], [12.595, 10.167, 12.591], [0.868, 4.553, 10.408], [7.37, 13.139, 5.47], [8.819, 2.792, 12.292], [5.114, 7.292, 8.384], [3.729, 5.182, 14.64], [0.889, 3.409, 2.926], [0.617, 11.48, 2.97], [13.354, 4.036, 6.481], [12.902, 1.334, 0.485], [12.262, 7.786, 14.349], [7.845, 14.607, 8.481], [7.501, 6.093, 7.716], [10.237, 8.939, 8.666], [1.544, 11.221, 11.392], [6.612, 5.896, 2.426], [5.352, 14.025, 12.049], [15.084, 2.459, 14.152], [2.921, 14.048, 5.148], [10.383, 11.12, 11.202], [13.268, 6.567, 3.621], [4.036, 4.755, 2.279], [9.695, 2.601, 8.08], [11.01, 12.576, 0.983], [9.69, 6.44, 10.9], [9.492, 14.404, 14.452], [5.148, 12.04, 4.192], [2.448, 0.016, 11.474], [0.337, 4.859, 0.563], [14.714, 0.526, 11.37], [2.118, 8.934, 14.999], [6.515, 5.067, 13.98], [0.49, 7.473, 2.421], [3.391, 11.553, 7.813], [12.082, 10.205, 2.807], [9.887, 6.205, 2.765], [4.84, 9.134, 13.23], [10.299, 0.646, 5.978], [8.182, 10.857, 7.227], [1.119, 1.188, 5.701], [8.496, 11.181, 13.413], [10.763, 4.881, 6.882], [13.581, 4.913, 11.771], [8.027, 7.541, 5.274], [6.369, 8.557, 1.389], [11.806, 14.827, 12.981], [4.892, 0.623, 8.079], [7.306, 12.023, 9.555], [8.137, 9.93, 3.0], [10.839, 12.755, 5.16], [0.28, 7.324, 13.331], [3.943, 10.345, 10.453], [13.997, 2.161, 9.2], [10.824, 1.459, 10.911], [4.008, 0.427, 3.116], [10.469, 14.639, 3.093], [9.597, 2.297, 1.525], [10.178, 5.06, 13.285], [7.965, 15.003, 11.255], [6.858, 2.528, 1.874], [2.93, 8.565, 4.817], [14.751, 12.652, 14.252]]}}, "run_times": ["melt and quench on a learned NEP in LAMMPS, and an anneal on PET-MAD-S 1.6, 6 runs (100 atoms): 1,013 to 1,319 s each on 4 vCPUs (AMD EPYC).", "r²SCAN+rVV10 relaxation in VASP, 6 runs (100 atoms): 855 to 2,304 s each on 16 vCPUs (AMD EPYC, Intel Xeon).", "r²SCAN response to a field in VASP, with no result, 3 runs: 82 to 179 s each on 16 vCPUs (AMD EPYC, Intel Xeon).", "r²SCAN+rVV10 elastic constants in VASP, 6 runs (100 atoms): 821 to 2,544 s each on 16 vCPUs (AMD EPYC, Intel Xeon).", "HSE06 levels in VASP, 4 runs (100 atoms): 167 to 285 s each on 16 vCPUs (AMD EPYC, Intel Xeon).", "r²SCAN optical spectrum in VASP, 4 runs (100 atoms): 593 to 1,705 s each on 16 vCPUs (AMD EPYC, Intel Xeon).", "r²SCAN response to a field in VASP (100 atoms): 3,563 s on 16 vCPUs (AMD EPYC).", "r²SCAN+rVV10 force constants in VASP (100 atoms): 603 s on 16 vCPUs (AMD EPYC)."]}